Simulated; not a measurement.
{"formula": "Tl2SnVBr6", "space_group": "P2_1/c", "property": "Mössbauer parameters", "of": {"nucleus": "119Sn"}, "method": {"name": "r²SCAN+rVV10", "program": "dft", "known_error": "In our tests its isomer shifts missed 27 measured ones by 0.12 mm/s on average, and its splittings were typically a quarter off, and too large for tin(II)."}, "notes": ["The parameters are for atoms at rest. Velocities are for the γ ray of 23.87 keV. They are calculated without the U, on the structure and in the magnetic order that r²SCAN+U+rVV10 gave. The splitting has the sign of eQVzz, for the excited level's tabulated quadrupole moment Q of −132 mb (Stone, IAEA, INDC(NDS)-0833, 2021).", "The hyperfine field rests on the calculated magnetic order, leaves out its orbital and dipolar parts, and isn't given as a value. At Sb in Pd₂MnSb it was 15% too large (Phys. Rev. C 13, OSTI 7362589).", "The isomer shift is against CaSnO₃ or SnO₂, from the density at the nucleus by a straight line that is fitted to the measured shifts of 27 sites. How well it ranks similar crystals hasn't been tested.", "Spin–orbit coupling is left out, which can move the gradients at and beside Tl and Sn. In our tests it moved some heavy elements' by next to nothing, and Bi's in Bi₂Se₃ by over half.", "The gradients are those of the magnetic state, whose order, uneven filling of the orbitals or slight distortion can give a site a gradient or an asymmetry that the structure's symmetry forbids.", "The remaining notes are on the crystal's structure and ground state.", "In our tests on five chlorides and bromides, the gap in r²SCAN with a U was up to 1.5 eV too narrow.", "r²SCAN+U+rVV10 can choose the wrong magnetic order, or give one to a crystal that really has none."], "caution": "The crystal's structure or ground state is in some doubt; see the notes after the results.", "structure": {"cell": {"a": 7.225, "b": 7.912, "c": 13.037, "beta": 124.07}, "sites": [["Tl", "4e", 0.2897, 0.0902, 0.7519], ["Sn", "2a", 0, 0, 0], ["V", "2d", 0.5, 0, 0.5], ["Br", "4e", 0.163, 0.0143, 0.2634], ["Br", "4e", 0.235, 0.6736, 0.0436], ["Br", "4e", 0.3795, 0.206, 0.0453]], "relaxed_in": "r²SCAN+U+rVV10 (U = 1 eV on V)", "starting_structure": "a calculated one from the Alexandria database"}, "values": {"sites": {"Sn": {"isomer_shift_mm_per_s": 4.2, "quadrupole_splitting_mm_per_s": 0.11, "Vzz_1e21_V_per_m2": -1.3, "asymmetry": 0.63, "Vzz_axis": "at 81° to its shortest bond (to Br)", "contact_hyperfine_field_T": null}}}, "ground_state": {"method": "r²SCAN+U+rVV10", "program": "dft", "energy_above_hull_meV_per_atom": 41, "magnetic_order": "antiferromagnetic", "kind_of_order_is_decided_in_this_method": false}, "notes_on_the_results": {"notes": ["At Sn the calculation gives a contact hyperfine field of size 1.5 T.", "By Löwdin's projections, Sn's valence shell holds 1.94 s and 1.42 p electrons, of which the p orbital along the axis of Vzz holds 0.48 electrons, and the two across it 0.47 each on average. These counts move charge from anions to cations, so they compare only between sites with like neighbours, and to about 0.03 electron. In our tests an imbalance of under 0.2 electron followed the gradient poorly. In a few test crystals an s electron was worth about +3.6 mm/s of shift, and a p electron −0.4.", "The remaining notes are on the crystal's structure and ground state.", "The magnetic order is undecided, since the lowest states are too close to rank with confidence. The spins lie 7.2 Å or more apart and hardly couple, so they would be paramagnetic at all but the lowest temperatures."]}, "run_times": {"this_property": ["r²SCAN+rVV10 single point, 2 runs (20 atoms, spin-polarised): 18 s (24 k-points) and 34 s (72 k-points) on 16 vCPUs (Intel Xeon).", "r²SCAN+rVV10 single point with electric field gradients (20 atoms, 72 k-points, spin-polarised): 62 s on 16 vCPUs (Intel Xeon).", "r²SCAN+rVV10 single point (20 atoms, 72 k-points, spin-polarised): 1.7 min on 16 vCPUs (Intel Xeon).", "Together these used 58 vCPU-minutes."]}}